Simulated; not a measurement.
{"formula": "ZrP", "space_group": "P6_3/mmc", "property": "phonon-limited electrical resistivity", "method": {"name": "Harmonic phonons and their coupling to the electrons by linear response in r²SCAN, without spin–orbit coupling, and then the Boltzmann equation, whose result our own script scales to the converged plasma energy", "program": "dft", "known_error": "In our tests it gave 0.35 to 1.6 times the measured resistivities of 37 compounds, and typically 0.85 times."}, "notes": ["The mesh of phonons stands for a supercell 11 Å wide. The electrons' smearing of 0.4 eV, with which the phonons were calculated, can hide a weak charge-density wave. For the sums over the Fermi surface, the phonons and their coupling were interpolated onto a much denser mesh.", "The resistivity that is given without an axis is the inverse of the conductivity's mean over directions, the mean free path is a mean too, and the plasma energy a root mean square.", "In our tests on 20 superconductors, λ in r²SCAN was typically 1.5 times the value inferred from experiment."], "caution": "Some of these results are doubtful; see the notes after them.", "values": {"resistivity_300K_microohm_cm": 30, "resistivity_by_axis_300K_microohm_cm": {"a": 26, "c": 44}, "resistivity_rise_300K_percent_per_K": 0.39, "resistivity_77K_microohm_cm": 3.5, "resistivity_of_8nm_wire_along_best_of_three_axes_300K_microohm_cm": 47, "current_weighted_mean_free_path_300K_nm": 9.1, "drude_lifetime_300K_fs": 16, "electronic_thermal_conductivity_by_wiedemann_franz_300K_W_per_m_K": 25, "plasma_energy_eV": 3.2, "plasma_energy_by_axis_eV": {"a": 3.5, "c": 2.5}, "root_mean_square_fermi_speed_1e6_m_per_s": 0.48, "states_of_both_spins_at_fermi_level_per_eV_per_atom": 0.32, "electron_phonon_coupling_lambda": 0.25, "transport_electron_phonon_coupling": 0.29, "phonon_energy_below_which_half_of_the_transport_coupling_lies_meV": 20, "phonon_energy_below_which_half_of_the_resistivity_at_77K_lies_meV": 19}, "structure": {"cell": {"a": 3.71, "c": 12.558}, "sites": [["Zr", "4f", "1/3", "2/3", 0.616], ["P", "2a", 0, 0, 0], ["P", "2c", "1/3", "2/3", 0.25]], "relaxed_in": "r²SCAN", "starting_structure": "a calculated one from the Materials Project"}, "ground_state": {"method": "r²SCAN", "program": "dft", "energy_above_hull_meV_per_atom": 0, "magnetic_order": "none"}, "notes_on_the_results": {"notes": ["The density of states is averaged over much less than 0.1 eV, and a mean over that range differs from it.", "In μΩ cm, the resistivity is 1207 times the transport coupling, λ_tr, over the square of the plasma energy in eV, times 0.92 for how fully 300 K excites the phonons, and times 0.94 for the rest: the current favours the states that scatter least, and the bands change within kT of the Fermi level. The rise with temperature and the value at 77 K are by Ziman's formula, which at 77 K lay 10 to 80% above the full Boltzmann equation in our tests.", "The wire is a square one along a, the best of three directions at right angles, whose walls scatter every electron diffusely. Wires in other directions may differ: in our two tests on cubic metals, they gave up to 7% more in NiAl, and about twice as much in ReO₃.", "The mean free path isn't scaled to the converged plasma energy, and its convergence with the mesh for the Fermi surface wasn't checked. With an eighth of the points on the mesh for the Fermi surface, the resistivity comes out 5% lower, and changes by up to 5% along single directions, and the wire's differs by 8%. That is usually mostly the coarser mesh's own error, and no error bar. The full mesh's density of states is within 3% of the converged one. The phonons' own mesh wasn't refined. The phonons were calculated directly at none of the wavevectors that would double the primitive cell, so an instability there could be missed.", "The remaining notes are on the crystal's structure and ground state.", "Learned potentials relaxed some other structures of this formula and put them higher, and DFT didn't calculate them, so one may still be lower."]}, "run_times": {"this_property": ["r²SCAN single point, 2 runs (8 atoms): 5 s (72 k-points) and 9 s (676 k-points) on 4 vCPUs (Intel Xeon).", "r²SCAN relaxation (8 atoms, 300 k-points, 2 steps): 18 s on 4 vCPUs (AMD EPYC 7R43).", "r²SCAN DFPT electron–phonon coupling with its ground state, Boltzmann resistivity and Eliashberg equations (8 atoms, 243 k-points, 9-point q-mesh, 4,608-point fine k- and q-mesh): 21 min on 16 vCPUs (Intel Xeon).", "Together these used 5.7 vCPU-hours."]}}